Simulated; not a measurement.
{"formula": "LaRhCuSn2", "space_group": "P2_1/m", "property": "electric field gradients and quadrupole couplings", "method": {"name": "r²SCAN", "program": "dft", "known_error": "In our tests on 74 crystals, 83 quadrupole couplings of various elements lay typically 10% from the measured ones, and within 25% four times in five, though small ones can be far off."}, "notes": ["The gradients are for atoms at rest. Vzz is the tensor's principal value of largest size. A coupling is the size of eQVzz/h, for the isotope's tabulated quadrupole moment Q (Stone, IAEA, INDC(NDS)-0833, 2021). A site's number counts its element's sites in the structure's order.", "Spin–orbit coupling is left out, which can move the gradients at and beside Sn. In our tests it moved some heavy elements' by next to nothing, and Bi's in Bi₂Se₃ by over half."], "caution": "Some of these results are doubtful; see the notes after them.", "structure": {"cell": {"a": 4.553, "b": 4.525, "c": 10.575, "beta": 91.04}, "sites": [["La", "2e", 0.2395, 0.25, 0.2434], ["Rh", "2e", 0.256, 0.25, 0.6283], ["Cu", "2e", 0.7909, 0.25, 1], ["Sn", "2e", 0.2789, 0.25, 0.8739], ["Sn", "2e", 0.7508, 0.25, 0.5006]], "relaxed_in": "r²SCAN", "starting_structure": "a calculated one from the Open Quantum Materials Database"}, "values": {"sites": {"La": {"Vzz_1e21_V_per_m2": 7.35, "asymmetry": 0.01, "isotope": "139La", "quadrupole_coupling_size_MHz": 36.6, "highest_NQR_line_MHz": 7.84}, "Rh": {"Vzz_1e21_V_per_m2": -0.97, "asymmetry": 0.37}, "Cu": {"Vzz_1e21_V_per_m2": -0.64, "asymmetry": 0.63, "Vzz_axis": "at 50° to its shortest bond (to Sn)", "isotope": "63Cu", "quadrupole_coupling_size_MHz": 3.43, "highest_NQR_line_MHz": 1.82}, "Sn1": {"Vzz_1e21_V_per_m2": -2.11, "asymmetry": 0.59}, "Sn2": {"Vzz_1e21_V_per_m2": -7.89, "asymmetry": 0.09}}}, "ground_state": {"method": "r²SCAN", "program": "dft", "energy_above_hull_meV_per_atom": 9, "magnetic_order": "none"}, "notes_on_the_results": {"notes": ["By Löwdin's projections, Cu's d orbitals hold 9.74 electrons, and dxy + dx²−y² − (dxz + dyz)/2 − dz² is +0.01, with z along the axis of Vzz. These counts move charge from anions to cations, so they compare only between sites with like neighbours, and to about 0.03 electron. A positive imbalance makes Vzz more positive, but uneven p orbitals, which aren't counted, often outweigh it.", "At La, Rh, Sn1 and Sn2, a coarser mesh of k-points may change the gradient by up to a quarter, or by 0.04 × 10²¹ V/m² where it is small."]}, "run_times": {"this_property": ["r²SCAN single point with electric field gradients, 2 runs (10 atoms): 25 s (864 k-points) and 49 s (1,848 k-points) on 16 vCPUs (AMD EPYC).", "r²SCAN single point (10 atoms, 432 k-points): 23 s on 16 vCPUs (AMD EPYC).", "Together these used 26 vCPU-minutes."]}}